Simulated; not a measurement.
{"formula": "LiSc(CO3)2", "space_group": "R-3", "property": "effective masses", "method": {"name": "r²SCAN without spin–orbit coupling or phonons, as the bare bands' conductivity masses, averaged over each edge's carriers at 300 K", "program": "The DFT code and BoltzTraP2 26.3.1", "known_error": "In our tests against HSE06 with spin–orbit coupling, r²SCAN's mean masses were 8% off for the electrons of 12 semiconductors and 13% off for the holes of nine, which were mostly too light."}, "notes": ["A carrier's mass is the harmonic mean over directions.", "The distance to the next band is the least at one k-point, among the states within 0.1 eV of the edge.", "Coordinates of k are in the reciprocal axes of the conventional cell.", "The remaining notes are on the crystal's structure and ground state.", "The gap in r²SCAN is typically 20 to 30% too narrow, by our tests."], "values": {"electron_mass_mₑ": 2.3, "electron_masses_by_direction_mₑ": {"in the ab plane": 1.9, "along c": 4.8}, "electron_density_of_states_mass_mₑ": 3.4, "effective_density_of_conduction_states_at_300_K_per_cm3": 1.6e+20, "conduction_bottom_at": "zone-boundary point k = (0, 0, 1.5)", "distance_to_the_next_conduction_band_eV": 0.42, "hole_mass_mₑ": 2.7, "hole_masses_by_direction_mₑ": {"in the ab plane": 2.0, "along c": 9.5}, "hole_density_of_states_mass_mₑ": 7.1, "effective_density_of_valence_states_at_300_K_per_cm3": 4.7e+20, "valence_top_at": "zone-boundary point k = (0.5, 0, 0.5)", "distance_to_the_next_valence_band_eV": 0.21}, "structure": {"cell": {"a": 4.72, "c": 15.273}, "sites": [["Li", "3a", 0, 0, 0], ["Sc", "3b", 0, 0, 0.5], ["C", "6c", 0, 0, 0.2483], ["O", "18f", 0.0082, 0.2761, 0.2481]], "relaxed_in": "r²SCAN", "starting_structure": "a calculated one, made by putting other elements into a structure from the Materials Project or the Crystallography Open Database and relaxing it with the learned potential PET-OMat"}, "ground_state": {"method": "r²SCAN", "program": "dft", "energy_above_hull_meV_per_atom": 0, "magnetic_order": "none"}, "notes_on_the_results": {"notes": ["The remaining notes are on the crystal's structure and ground state.", "The crystal's relaxation began in space group P-1 with 10 atoms in the primitive cell, and ended within 0.03 Å of the higher symmetry of space group R-3."]}, "run_times": {"this_property": ["r²SCAN single point with band energies (10 atoms, 100 k-points, bands at 114 k-points): 9 s on 4 vCPUs (Intel Xeon).", "r²SCAN single point with band energies, 4 runs (10 atoms, 100 k-points): from 6 s (bands at 266 k-points) to 10 s (bands at 320 k-points) on 16 vCPUs (Intel Xeon), summing to 32 s.", "BoltzTraP2, band interpolation and Boltzmann transport (10 atoms, 4 bands, 632 irreducible k-points): 11 s on 4 vCPUs (Intel Xeon).", "Together these used 9.9 vCPU-minutes."]}}